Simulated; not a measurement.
{"formula": "RhIn6", "space_group": "P4/mmm", "property": "relaxed structure and formation energy", "method": {"name": "r²SCAN", "program": "dft", "known_error": "On alloys and other crystals with few anions or none in our tests, it missed measured formation enthalpies by 0.05 eV per atom and volumes by 1.5% on average. Its competing phases and elements may have used any of our builds. Put on one zero, their energies agreed within 0.13 meV per atom in nine of ten, but about one magnetic run in fifty ended in another state."}, "notes": ["A learned potential took the relaxation's first steps, and DFT finished it. No distortion of lower symmetry was looked for, except any that an order of spins or orbitals brings, so the crystal may be unstable against one.", "The hull is built from a list of measured and predicted phases of these elements, in the same method. Most of those were relaxed by a learned potential and then loosely by DFT, which in a few left the potential's cell as it was.", "In our tests the cohesive energies of 22 transition metals missed by 0.4 eV per atom on average, and a compound carries its elements' errors in proportion.", "The states at the Fermi level are averaged over about 0.1 eV.", "A label such as In1 counts that element's sites, in the structure's order.", "The formation energy is relative to fcc Rh and tetragonal In.", "Our list of phases has no other structure of this formula, so none was compared."], "caution": "Some of these results are doubtful; see the notes after them.", "values": {"formation_energy_eV_per_atom": -0.143, "energy_above_hull_meV_per_atom": 82, "cohesive_energy_eV_per_atom": 2.98, "band_gap_eV": 0.0, "states_at_fermi_level_per_eV_per_atom": 0.43, "unenhanced_sommerfeld_coefficient_mJ_per_K2_per_mol_of_atoms": 1.0, "density_g_per_cm3": 7.84, "volume_Å3_per_atom": 23.96, "magnetic_order": "none", "dimensions_of_bonding": 3, "is_polar": false, "nearest_neighbours_Å": {"Rh–In": 2.76, "In–In": 3.08}, "neighbours": {"Rh": "8 In at 2.76 Å [cube]", "In1": "12 In (4 at 3.24 and 8 at 3.36 Å) [cuboctahedron]", "In2": "12 In (4 at 3.24 and 8 at 3.36 Å) [cuboctahedron]", "In3": "2 Rh at 2.76 Å (112° apart) and 9 In (1 at 3.08, 4 at 3.24 and 4 at 3.36 Å)"}, "lowest_mixture_of_other_formulas": [{"formula": "Rh2In9", "space_group": "P2_1/c", "share_of_atoms": 0.786, "formation_energy_eV_per_atom": -0.286, "structure_is_by_analogy": true}, {"formula": "In", "share_of_atoms": 0.214}], "energy_above_that_mixture_meV_per_atom": 82}, "structure": {"cell": {"a": 4.579, "c": 7.999}, "sites": [["Rh", "1a", 0, 0, 0], ["In", "1b", 0, 0, 0.5], ["In", "1d", 0.5, 0.5, 0.5], ["In", "4i", 0, 0.5, 0.1924]], "relaxed_in": "r²SCAN", "before_relaxation": {"source": "a calculated one from the Alexandria database", "space_group": "P4/mmm", "cell": {"a": 4.595, "c": 8.214}, "sites": [["Rh", "1a", 0, 0, 0], ["In", "1b", 0, 0, 0.5], ["In", "1d", 0.5, 0.5, 0.5], ["In", "4i", 0, 0.5, 0.1915]]}}, "notes_on_the_results": {"notes": ["In a separate calculation of its elastic constants at 0 K, a strain lowered the structure's energy, so it came out mechanically unstable. These values are for it undistorted.", "No lower state came from starting with parallel or opposed spins."]}, "run_times": {"relaxation_and_ground_state": ["The learned potential PET-MAD, first guess at the structure, which DFT may not use (7 atoms): 10 s on 4 vCPUs (AMD EPYC).", "r²SCAN single point, 9 runs: from 8 s (7 atoms, 192 k-points, light settings) to 24 s (14 atoms, 96 k-points, spin-polarised, light settings) on 4 vCPUs (Intel Xeon), summing to 2.2 min.", "r²SCAN relaxation (7 atoms, 216 k-points, 6 steps): 22 s on 4 vCPUs (Intel Xeon).", "r²SCAN relaxation (7 atoms, 512 k-points, 9 steps): 17 s on 16 vCPUs (Intel Xeon).", "r²SCAN single point with band energies (7 atoms, 294 k-points, bands at 144 k-points): 17 s on 4 vCPUs (Intel Xeon).", "Together these used 17 vCPU-minutes."]}}